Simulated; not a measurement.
{"formula": "RbNa2InBr6", "space_group": "R3", "property": "relaxed structure and formation energy", "method": {"name": "r²SCAN+rVV10", "program": "dft"}, "notes": ["A learned potential took the relaxation's first steps, and DFT finished it. No distortion of lower symmetry was looked for, except any that an order of spins or orbitals brings, so the crystal may be unstable against one.", "The hull is built from a list of measured and predicted phases of these elements, in the same method. Most of those were relaxed by a learned potential and then loosely by DFT, which in a few left the potential's cell as it was.", "A label such as Na1 counts that element's sites, in the structure's order.", "The formation energy is relative to bcc Rb, bcc Na, fcc In and solid Br₂.", "Our list of phases has no other structure of this formula, so none was compared.", "The gap of a halide in r²SCAN+rVV10 is typically 25 to 35% too narrow, by our tests."], "structure": {"cell": {"a": 7.395, "c": 20.256}, "sites": [["Rb", "3a", 0, 0, 0], ["Na", "3a", 0, 0, 0.1945], ["Na", "3a", 0, 0, 0.7149], ["In", "3a", 0, 0, 0.5253], ["Br", "9b", 0.0271, 0.3617, 0.1186], ["Br", "9b", 0.0873, 0.734, 0.2752]], "relaxed_in": "r²SCAN+rVV10", "before_relaxation": {"source": "a calculated one from the Alexandria database", "space_group": "R3", "cell": {"a": 7.594, "c": 20.776}, "sites": [["Rb", "3a", 0, 0, 0], ["Na", "3a", 0, 0, 0.1971], ["Na", "3a", 0, 0, 0.7145], ["In", "3a", 0, 0, 0.523], ["Br", "9b", 0.0308, 0.3627, 0.1184], ["Br", "9b", 0.085, 0.7235, 0.2725]]}}, "values": {"formation_energy_eV_per_atom": -1.494, "energy_above_hull_meV_per_atom": 47, "cohesive_energy_eV_per_atom": 2.96, "band_gap_eV": 3.25, "gap_is_direct": false, "least_direct_gap_eV": 3.35, "density_g_per_cm3": 3.77, "volume_Å3_per_atom": 31.97, "magnetic_order": "none", "dimensions_of_bonding": 3, "is_polar": true, "nearest_neighbours_Å": {"In–Br": 2.7, "Na–Br": 2.87, "Rb–Br": 3.26}, "neighbours": {"Rb": "6 Br (3 at 3.26 and 3 at 3.53 Å) [RbBr₆ octahedron, angles 79 to 108°]", "Na1": "6 Br (3 at 2.87 and 3 at 3.00 Å) [NaBr₆ octahedron, angles 77 to 98°]", "Na2": "6 Br (3 at 2.94 and 3 at 3.02 Å) [NaBr₆ octahedron, angles 75 to 101°]", "In": "6 Br at 2.70 Å [InBr₆ octahedron, angles 85 to 98°]", "Br1": "1 In at 2.70 Å, 2 Na at 2.94 and 3.00 Å and 1 Rb at 3.53 Å", "Br2": "1 In at 2.70 Å, 2 Na at 2.87 and 3.02 Å and 1 Rb at 3.26 Å"}, "shortest_distances_of_other_pairs_Å": {"Na–In": 3.84, "Rb–Na": 3.94}, "lowest_mixture_of_other_formulas": [{"formula": "Rb3In2Br9", "space_group": "P6_3/mmc", "share_of_atoms": 0.467, "formation_energy_eV_per_atom": -1.471, "structure_is_from": "Alexandria"}, {"formula": "NaBr", "space_group": "Fm-3m", "share_of_atoms": 0.4, "formation_energy_eV_per_atom": -1.8, "structure_is_from": "the Materials Project"}, {"formula": "InBr3", "space_group": "C2/m", "share_of_atoms": 0.133, "formation_energy_eV_per_atom": -1.007, "structure_is_from": "the Materials Project"}], "energy_above_that_mixture_meV_per_atom": 47}, "notes_on_the_results": {"notes": ["Through its 6 Br, Na1 shares edges with 3 In, and corners with 6 Na (Na–Br–Na 122 to 152°). Through its 6 Br, Na2 shares a face with 1 In, and corners with 6 Na (Na–Br–Na 122 to 152°) and 3 In. Through its 6 Br, In shares a face with 1 Na, edges with 3 Na, and corners with 3 Na. That count leaves out Rb.", "No moments survive from a start with parallel spins.", "The band gap is indirect, from a point near k = (0, 0.33, 0.92) to Γ. The least direct gap lies at Γ. Here k is in the reciprocal axes of the conventional cell."], "on_the_method": {"known_error": "On compounds with a large volume per atom in our tests, it missed measured formation enthalpies by 0.06 eV per atom and volumes by 1.7% on average. Its competing phases and elements may have used any of our builds. Put on one zero, their energies agreed within 0.13 meV per atom in nine of ten, but about one magnetic run in fifty ended in another state."}}, "run_times": {"relaxation_and_ground_state": ["The learned potential PET-MAD, first guess at the structure, which DFT may not use (10 atoms): 8 s on 4 vCPUs (AMD EPYC).", "r²SCAN+rVV10 single point, 2 runs (10 atoms): 24 s (3×3×3 k-mesh, spin-polarised) and 29 s (5×5×5 k-mesh) on 4 vCPUs (Intel Xeon).", "r²SCAN+rVV10 relaxation (10 atoms, 3×3×3 k-mesh, 6 steps): 20 s on 4 vCPUs (Intel Xeon).", "r²SCAN+rVV10 single point with band energies (10 atoms, 3×3×3 k-mesh, bands at 51 k-points): 12 s on 16 vCPUs (Intel Xeon).", "r²SCAN+rVV10 single point with band energies (10 atoms, 3×3×3 k-mesh, bands at 26 k-points): 20 s on 4 vCPUs (Intel Xeon).", "Together these used 9.9 vCPU-minutes."]}}